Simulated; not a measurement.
{"formula": "BaCuIn3", "space_group": "I4mm", "property": "electric field gradients and quadrupole couplings", "method": {"name": "r²SCAN", "program": "dft", "known_error": "In our tests on 74 crystals, 83 quadrupole couplings of various elements lay typically 10% from the measured ones, and within 25% four times in five, though small ones can be far off."}, "notes": ["The gradients are for atoms at rest. Vzz is the tensor's principal value of largest size. A coupling is the size of eQVzz/h, for the isotope's tabulated quadrupole moment Q (Stone, IAEA, INDC(NDS)-0833, 2021). A site's number counts its element's sites in the structure's order.", "Spin–orbit coupling is left out, which can move the gradients at and beside In. In our tests it moved some heavy elements' by next to nothing, and Bi's in Bi₂Se₃ by over half.", "At Ba, In1 and In2, a coarser mesh of k-points may change the gradient by up to a quarter, or by 0.04 × 10²¹ V/m² where it is small."], "caution": "Some of these results are doubtful; see the notes after them.", "values": {"sites": {"Ba": {"Vzz_1e21_V_per_m2": 4.74, "asymmetry": 0.0, "isotope": "137Ba", "quadrupole_coupling_size_MHz": 27.0, "highest_NQR_line_MHz": 13.5}, "Cu": {"Vzz_1e21_V_per_m2": -0.65, "asymmetry": 0.0, "Vzz_axis": "along c (towards a neighbouring In)", "isotope": "63Cu", "quadrupole_coupling_size_MHz": 3.48, "highest_NQR_line_MHz": 1.74}, "In1": {"Vzz_1e21_V_per_m2": -2.89, "asymmetry": 0.0, "isotope": "115In", "quadrupole_coupling_size_MHz": 53.9, "highest_NQR_line_MHz": 8.98}, "In2": {"Vzz_1e21_V_per_m2": 6.94, "asymmetry": 0.94, "isotope": "115In", "quadrupole_coupling_size_MHz": 129, "highest_NQR_line_MHz": 19.9}}}, "structure": {"cell": {"a": 4.729, "c": 11.813}, "sites": [["Ba", "2a", 0, 0, 0], ["Cu", "2a", 0, 0, 0.375], ["In", "2a", 0, 0, 0.6002], ["In", "4b", 0, 0.5, 0.262]], "relaxed_in": "r²SCAN", "starting_structure": "a calculated one, made by putting other elements into a structure from the Materials Project or the Crystallography Open Database and relaxing it with the learned potential PET-OMat"}, "ground_state": {"method": "r²SCAN", "program": "dft", "energy_above_hull_meV_per_atom": 36, "magnetic_order": "none"}, "notes_on_the_results": {"notes": ["By Löwdin's projections, Cu's d orbitals hold 9.75 electrons, and dxy + dx²−y² − (dxz + dyz)/2 − dz² is −0.01, with z along the axis of Vzz. These counts move charge from anions to cations, so they compare only between sites with like neighbours, and to about 0.03 electron. A positive imbalance makes Vzz more positive, but uneven p orbitals, which aren't counted, often outweigh it.", "Where the asymmetry is near 1, Vzz's sign and axis say little."]}, "run_times": {"this_property": ["r²SCAN single point with electric field gradients, 2 runs (5 atoms): 27 s (1,600 k-points) and 44 s (3,087 k-points) on 4 vCPUs (AMD EPYC).", "r²SCAN single point (5 atoms, 864 k-points): 18 s on 4 vCPUs (AMD EPYC).", "Together these used 5.9 vCPU-minutes."]}}